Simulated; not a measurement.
{"material": "amorphous Hf₆₂Al₂₃Si₁₅ oxide", "family": "amorphous high-κ oxides", "design": {"base": "Hf", "second": "Si", "second_percent": 15, "third": "Al", "third_percent": 23, "fourth": null, "fourth_percent": 0, "nitrogen": 0}, "nominal_atomic_percent": {"Al": 7.97, "Hf": 21.49, "O": 65.34, "Si": 5.2}, "method": "One cell of this glass, which learned potentials quenched from the melt and DFT then relaxed. One cell's values scatter about the glass's. Springs kept the hot anions from pairing. So fast a quench leaves more disorder than a real glass has, and the composition may really crystallise or unmix. VASP then calculated the cells in r²SCAN+rVV10 at one k-point, without spin. A cell counts as relaxed if no force is over 0.15 eV/Å. A learned potential proposes how the ions follow a strain or a field, and directions in which it slides are pinned. That can leave one cell's modulus a fifth too high. The moduli are Voigt's averages, an upper bound. Neighbours are counted within 1.32 times the cation's usual distance to its three nearest anions, and their means are over the cations. The mean bond length averages each kind of bond's median. The formation energy is from the elements' crystals and molecules, whose runs had their own cutoff and k-meshes, with no correction. The electrons' responses are plain r²SCAN's. The spectrum is of independent electrons on a finer mesh, with the empty bands raised by HSE06's shift. Tauc's line is fitted where α is 30,000 to 200,000 per cm, and no gap is given where it ends well below the cells' lowest transitions. The index is at 633 nm, from ε∞ in a finite field, with that spectrum's dispersion.", "check_against_measurements": {"summary": "Against measurements on dense films and bulk glasses of oxides and oxynitrides, this method's mean error, and its root-mean-square error in a change, were: density 1% low and 5% (45 cases); Young's modulus 18% low and 21% (29 cases); index 1% high and 3% (34 cases); dielectric constant κ 3% low and 37% (76 cases); Tauc gap 13% low and 23% (31 cases, and 1 with no value). Over amorphous materials of all sorts, they were 1% high and 2% for 50 bond lengths, and 1% high and 13% for 53 coordination numbers. No formation energy or thermal conductivity was compared.", "properties": {"density": {"bar": "met", "least_change_taken_as_resolved": "12%"}, "Young's modulus": {"bar": "missed, with an error in a change of 21% (23% among films), against a bar of 11% and 64% for predicting no change", "least_change_taken_as_resolved": "26%"}, "refractive index": {"bar": "missed, with an error in a change of 4.1% among films, against a bar of 3.5% and 19% for predicting no change", "least_change_taken_as_resolved": "7%"}, "dielectric constant κ": {"bar": "missed, with an error in a change of 37% (45% among films), against a bar of 15% and 90% for predicting no change", "least_change_taken_as_resolved": "57%"}, "Tauc gap": {"bar": "missed, with an error in a change of 23%, against a bar of 9% and 39% for predicting no change", "least_change_taken_as_resolved": "26%"}, "mean bond length": {"bar": "missed, with an error in a change of 2.7% among films, against a bar of 2% and 22% for predicting no change", "least_change_taken_as_resolved": "4%"}, "mean coordination number": {"bar": "missed, with an error in a change of 13% (15% among films), against a bar of 10% and 69% for predicting no change", "least_change_taken_as_resolved": "17%"}}}, "atoms_in_the_cell": {"Al": 8, "Hf": 22, "O": 66, "Si": 5}, "density_g_per_cm3": 6.949, "youngs_modulus_gpa": 133.824, "mean_coordination": 5.371, "mean_bond_length_angstrom": 1.99, "formation_energy_ev_per_atom": -3.473, "bulk_modulus_gpa": 108.559, "shear_modulus_gpa": 51.688, "failures": [], "structure_from_the_learned_potential": {"cubic_cell_side_angstrom": 10.867, "positions_angstrom": {"Al": [[9.276, 10.258, 10.664], [5.296, 4.674, 3.111], [5.225, 8.464, 5.932], [10.323, 5.911, 6.938], [0.203, 2.751, 8.155], [4.948, 0.064, 7.866], [0.715, 8.783, 5.614], [3.011, 9.0, 3.451]], "Hf": [[6.078, 4.51, 8.855], [2.184, 4.813, 9.954], [9.08, 4.623, 10.682], [0.146, 0.162, 2.889], [8.776, 10.778, 4.87], [1.785, 9.473, 0.678], [3.953, 7.689, 9.202], [3.783, 2.716, 4.828], [0.145, 2.026, 0.184], [5.613, 0.069, 4.338], [0.683, 6.389, 3.917], [6.979, 5.184, 5.697], [7.083, 7.336, 10.458], [10.685, 10.649, 7.83], [1.751, 3.615, 2.638], [8.298, 7.902, 7.174], [10.775, 7.492, 10.09], [7.476, 9.232, 2.377], [10.576, 3.055, 5.189], [8.137, 2.826, 2.915], [5.036, 10.239, 0.27], [3.585, 5.67, 6.478]], "O": [[8.648, 0.772, 9.757], [0.931, 1.847, 2.136], [10.788, 10.848, 0.727], [6.665, 7.426, 6.01], [5.43, 6.273, 9.595], [7.715, 5.487, 9.51], [9.572, 6.761, 3.348], [1.875, 3.196, 8.629], [3.217, 10.821, 0.318], [0.488, 1.129, 9.2], [10.173, 3.319, 9.575], [9.103, 6.762, 0.022], [10.8, 4.222, 6.94], [4.645, 9.684, 9.023], [7.874, 9.385, 0.373], [7.014, 5.704, 3.74], [5.716, 10.183, 2.25], [10.767, 10.089, 4.724], [9.166, 10.203, 2.717], [8.622, 5.927, 6.505], [4.984, 4.601, 4.882], [1.737, 2.701, 4.61], [1.196, 9.564, 7.082], [1.638, 3.479, 0.531], [10.179, 9.418, 9.417], [5.255, 8.255, 0.07], [2.167, 5.624, 5.146], [6.122, 0.925, 10.676], [3.657, 1.224, 7.898], [2.093, 8.307, 9.892], [1.97, 5.807, 2.329], [9.346, 2.646, 1.124], [7.367, 7.297, 1.864], [3.486, 3.547, 6.731], [9.159, 9.654, 6.691], [5.497, 10.171, 6.38], [6.427, 1.253, 8.191], [10.768, 1.655, 6.769], [0.15, 4.42, 3.657], [10.023, 7.085, 8.19], [4.488, 8.986, 4.379], [5.546, 5.396, 7.164], [7.342, 3.125, 9.92], [1.767, 8.155, 4.33], [7.112, 3.54, 7.143], [6.337, 3.382, 2.583], [4.261, 3.56, 9.269], [8.162, 1.201, 6.273], [3.695, 3.585, 2.982], [10.863, 7.137, 5.757], [8.51, 4.849, 1.798], [7.326, 1.076, 3.688], [2.783, 5.925, 8.328], [3.245, 6.174, 0.09], [0.377, 5.525, 10.192], [4.669, 6.077, 2.319], [7.334, 8.289, 8.772], [1.932, 10.177, 2.675], [3.1, 8.158, 1.848], [3.895, 0.91, 4.051], [7.294, 9.476, 4.422], [8.574, 3.71, 4.714], [0.275, 8.245, 1.027], [9.889, 1.561, 3.976], [5.629, 1.853, 5.699], [4.071, 7.67, 7.02]], "Si": [[3.309, 6.534, 1.667], [8.217, 6.164, 2.72], [7.227, 1.531, 9.722], [6.884, 2.004, 6.722], [3.373, 2.757, 8.149]]}}, "structure_relaxed_by_dft": {"cubic_cell_side_angstrom": 10.846, "positions_angstrom": {"Al": [[9.256, 10.243, 10.639], [5.293, 4.667, 3.106], [5.235, 8.453, 5.917], [10.312, 5.902, 6.932], [0.193, 2.739, 8.133], [4.934, 0.058, 7.853], [0.734, 8.762, 5.605], [3.014, 8.996, 3.437]], "Hf": [[6.067, 4.501, 8.849], [2.199, 4.794, 9.922], [9.077, 4.626, 10.655], [0.146, 0.169, 2.891], [8.77, 10.743, 4.867], [1.767, 9.47, 0.678], [3.943, 7.672, 9.186], [3.762, 2.712, 4.815], [0.155, 2.023, 0.18], [5.599, 0.074, 4.321], [0.674, 6.389, 3.888], [6.973, 5.166, 5.687], [7.067, 7.318, 10.442], [10.672, 10.621, 7.817], [1.746, 3.618, 2.626], [8.286, 7.877, 7.167], [10.771, 7.475, 10.081], [7.463, 9.205, 2.383], [10.554, 3.05, 5.179], [8.123, 2.809, 2.9], [5.016, 10.222, 0.281], [3.587, 5.668, 6.454]], "O": [[8.631, 0.762, 9.708], [0.923, 1.852, 2.133], [10.752, 10.83, 0.736], [6.663, 7.4, 5.992], [5.415, 6.254, 9.583], [7.704, 5.491, 9.484], [9.523, 6.768, 3.359], [1.861, 3.183, 8.602], [3.196, 10.819, 0.314], [0.499, 1.118, 9.19], [10.142, 3.298, 9.548], [9.094, 6.749, 0.029], [10.781, 4.209, 6.925], [4.634, 9.668, 9.018], [7.861, 9.372, 0.384], [6.98, 5.684, 3.724], [5.699, 10.159, 2.252], [10.767, 10.079, 4.732], [9.148, 10.178, 2.737], [8.609, 5.902, 6.513], [4.968, 4.605, 4.877], [1.719, 2.697, 4.603], [1.211, 9.529, 7.082], [1.637, 3.487, 0.531], [10.182, 9.399, 9.416], [5.242, 8.236, 0.072], [2.157, 5.603, 5.123], [6.129, 0.915, 10.68], [3.642, 1.214, 7.864], [2.079, 8.294, 9.875], [1.973, 5.806, 2.315], [9.326, 2.635, 1.118], [7.339, 7.272, 1.847], [3.482, 3.544, 6.714], [9.147, 9.634, 6.686], [5.492, 10.155, 6.372], [6.4, 1.251, 8.179], [10.743, 1.64, 6.753], [0.134, 4.42, 3.638], [10.008, 7.078, 8.181], [4.486, 8.961, 4.372], [5.54, 5.379, 7.156], [7.329, 3.123, 9.903], [1.774, 8.14, 4.312], [7.106, 3.531, 7.141], [6.325, 3.375, 2.563], [4.239, 3.552, 9.257], [8.149, 1.195, 6.261], [3.688, 3.581, 2.979], [10.845, 7.121, 5.739], [8.497, 4.836, 1.789], [7.314, 1.064, 3.675], [2.773, 5.916, 8.3], [3.23, 6.184, 0.07], [0.378, 5.501, 10.149], [4.667, 6.056, 2.292], [7.328, 8.29, 8.763], [1.928, 10.163, 2.671], [3.107, 8.162, 1.835], [3.867, 0.9, 4.05], [7.266, 9.454, 4.425], [8.539, 3.708, 4.701], [0.282, 8.213, 1.056], [9.861, 1.559, 3.976], [5.62, 1.86, 5.677], [4.085, 7.653, 7.002]], "Si": [[3.31, 6.539, 1.648], [8.187, 6.146, 2.711], [7.21, 1.528, 9.699], [6.87, 2.0, 6.708], [3.36, 2.747, 8.128]]}}, "run_times": ["melt and quench on the learned potential PET-MAD-S 1.6 (with VASP's single points, to correct its pressure), 6 runs (98 to 104 atoms): 6,242 to 7,111 s each on 4 vCPUs (AMD EPYC).", "r²SCAN+rVV10 relaxation in VASP, 6 runs (98 to 104 atoms): 229 to 484 s each on 16 vCPUs (AMD EPYC, Intel Xeon).", "r²SCAN response to a field in VASP, 4 runs (98 to 101 atoms): 1,042 to 3,286 s each on 16 vCPUs (AMD EPYC).", "r²SCAN+rVV10 force constants in VASP, 4 runs (98 to 101 atoms): 578 to 1,061 s each on 16 vCPUs (AMD EPYC).", "r²SCAN+rVV10 elastic constants in VASP, 6 runs (98 to 104 atoms): 750 to 2,169 s each on 16 vCPUs (AMD EPYC).", "HSE06 levels in VASP, 4 runs (98 to 101 atoms): 135 to 528 s each on 16 vCPUs (AMD EPYC, Intel Xeon).", "r²SCAN optical spectrum in VASP, 4 runs (98 to 101 atoms): 451 to 690 s each on 16 vCPUs (AMD EPYC, Intel Xeon)."]}